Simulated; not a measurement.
{"formula": "TiO2", "space_group": "P4_2/mnm", "property": "point defect", "of": {"defect": "interstitial Ta"}, "method": {"name": "HSE06 supercell at one k-point, with the atoms relaxed from where r²SCAN left them after a search in PBEsol, and corrected for its size, with r²SCAN's changes of energy in a larger supercell of 192 atoms", "program": "VASP 6.6.1, with our DFT code for the band gap and the permittivities, and pydefect 0.10.1 for the correction", "known_error": "Twelve levels of V to Ni in five semiconductors, none an oxide or halide, lay 0.2 eV too near the valence band on average and up to 0.75; those tests had no larger supercell, no relaxation in the hybrid and no 4d or 5d guest. This method failed a later check on impurities of many sorts, though it would have passed without the cases in Ge. It missed 11 of 52 measured levels, and we allowed at most a fifth. With each missed one put at a band edge, it was off by 17% of the gap on average, and a guess of mid-gap by 24%. That leaves out 54 more, which it hadn't settled or hadn't been run for. Of the 33 in hosts other than Ge it missed 2, and was off by 9%, against that guess's 24%."}, "notes": ["Charges from +5 to +1 were calculated, in a supercell of 78 atoms whose images lie 9.7 Å apart. There, at one mean-value k-point, away from Γ, VASP relaxed 17 defect structures with PBEsol, and then, with r²SCAN, the best at each charge that the defect held. A relaxation stops, often at its first step in the second functional, once it is predicted to gain under 4 meV more in the first or 8 meV in the second, and that gain is counted. One that runs out of steps may have up to 50 meV left. The size correction (after Kumagai and Oba) uses a static permittivity of over 200.", "In such a compound of Ti, HSE06's gap may be too wide as well as too narrow, and the levels' depths err with it.", "Spin–orbit coupling is left out, though it is strong in the 5d shell of Ta, so any level or spin that involves that shell is less sure.", "The remaining notes are on the crystal's structure and ground state.", "A real form can lie above another if it is made at high pressure or temperature. DFT can also misrank two forms, as r²SCAN puts rutile above anatase, and hcp Co above bcc.", "The gap in r²SCAN is typically 20 to 30% too narrow, by our tests."], "caution": "Some of these results are doubtful; see the notes after them.", "values": {"host_band_gap_eV": 3.4, "stable_charges": null, "transition_levels": [{"charges": "+5/+4", "above_valence_band_eV": 3.02, "below_conduction_band_eV": 0.38}, {"charges": "+4/+3", "above_valence_band_eV": null, "below_conduction_band_eV": null}, {"charges": "+3/+2", "above_valence_band_eV": null, "below_conduction_band_eV": null}, {"charges": "+2/+1", "above_valence_band_eV": null, "below_conduction_band_eV": null}, {"charges": "+1/0", "above_valence_band_eV": null, "below_conduction_band_eV": null}], "capture_of_a_carrier": {"charge_before": 4, "captures": "hole", "zero_phonon_line_eV": 3.02, "relaxation_energy_eV": 0.94, "mean_phonon_energy_meV": 78, "huang_rhys_factor": 12.0, "classical_barrier_to_nonradiative_capture_eV": 1.15, "emission_peak_if_radiative_eV": 2.08, "emission_width_at_300_K_eV": 0.67}}, "structure": {"cell": {"a": 4.597, "c": 2.954}, "sites": [["Ti", "2a", 0, 0, 0], ["O", "4f", 0.3046, 0.3046, 0]], "relaxed_in": "r²SCAN", "starting_structure": "a measured one from the Crystallography Open Database"}, "ground_state": {"method": "r²SCAN", "program": "our DFT code", "energy_above_hull_meV_per_atom": 14, "magnetic_order": "none"}, "notes_on_the_results": {"notes": ["VASP then relaxed the perfect cell and six of the defect's structures in HSE06, on the same lattice. The perfect cell's atoms moved by up to 0.01 Å, which gained 0.03 eV, and the defect's structures were given the same moves beforehand. The valence-band top is the perfect cell's highest level, moved by r²SCAN's step from its k-point to the true top. The gap of 3.40 eV is HSE06's by our DFT code on r²SCAN's structure, plus the 0.02 eV by which relaxing widened it at the cell's k-point.", "With r²SCAN, VASP also relaxed the states that are stable or nearly so in a larger supercell, of 192 atoms whose images lie 13.0 Å apart, and corrected them likewise. That changed their energies by +0.40 eV at +5 and +0.27 eV at +4. HSE06 wasn't run in that cell, and its energies at those charges are given the same changes. A still larger cell might move a level by up to as much again, either way.", "As the Fermi level rises through the gap, the defect's charge seems to go from +5 to +4, then +3, then +2, then +1, then 0. (+5/+4) lies 3.02 eV above the valence-band top and 0.38 eV below the conduction-band bottom. (+4/+3) isn't settled: at a charge of +3, a further electron may well be held like the one before it, but this method can't show by how much. (+3/+2) isn't settled: at a charge of +3, a further electron may well be held like the one before it, but this method can't show by how much. (+2/+1) isn't settled: at a charge of +2, a further electron may well be held like the one before it, but this method can't show by how much. (+1/0) isn't settled: at a charge of +1, a further electron may well be held like the one before it, but this method can't show by how much. It isn't known whether the defect can turn negative.", "Counting from the valence-band top, the study from r²SCAN's energies, in HSE06's gap of 3.38 eV on r²SCAN's structure, has (+5/+4) at 2.89 eV; (+4/+3) not settled; (+3/+2) not settled; (+2/+1) not settled; (+1/0) not settled. That study's energy at a charge of +4 isn't plain r²SCAN's, whose self-interaction tends to spread a carrier. The trapped electron's energy is taken from its orbital, as calculated in the same structure without that carrier. Not all of that study's levels are settled.", "At a charge of +4, with one unpaired electron and 55% of the atoms' spin on one Ti, it has 6 O at 1.87 to 2.21 Å, and one Ti atom has moved 2.4 Å away from it. At a charge of +5, it has 6 O at 1.85 to 2.24 Å, and one Ti atom has moved 2.4 Å away from it.", "At a charge of +1 it can rearrange, but the best such structure that was found misses being stable by 0.53 eV where it comes nearest: it has 6 O at 2.03 to 2.06 Å.", "The defect's own relaxation in HSE06 gained 0.08 eV at +5, 0.07 eV at +4, 0.06 eV at +3 and 0.08 eV at +1. With self-interaction taken out, the study in r²SCAN traps an electron 0.49 eV from the conduction-band bottom, at a charge of +4. Methods can differ by half an eV or more on such a carrier, even on one structure.", "At a charge of +4 the defect can capture a hole from the valence-band top, which frees 3.02 eV. The atoms then move, by 1.8 amu^½ Å in mass-weighted distance, and give 0.94 eV to phonons, so the emission peaks at 2.08 eV. Of that relaxation, 0.42 eV is the correction for the cell's size, mostly for the ions' polarisation beyond it. The motion and its forces are only those within the cell. By the forces that set off that motion, the phonons' mean energy is 78 meV, and so the Huang–Rhys factor is 12. That makes the band 0.64 eV wide at half its height in the cold, and 0.67 eV at 300 K. The two states' parabolas cross 1.2 eV up, which is the classical barrier to capture without light. Any error in HSE06's gap passes into these energies. Stiff modes rule the phonons' mean energy, so the Huang–Rhys factor is a lower bound. This isn't the light of a transition within Ta's own d or f shells, which wasn't calculated. In our one test, HSE06 put the emission of C in GaN 0.6 eV too low.", "Where Ta has a partly filled d or f shell, its levels are less sure, since its starting structures and spins come from semilocal functionals, and a hybrid too can misplace such a shell. At a charge of +5 the correction for the cell's size is 0.9 eV. It takes the charge as a point, and hasn't been tested here at so high a charge, so what rests on that state is less sure than usual.", "These further numbers aren't settled. A state at a charge of +2 isn't counted, since a carrier is held only weakly or loosely, and a distortion that wasn't calculated might trap it. If it is counted, then by HSE06's own states, at +5, +4, +3, +2 and +1, the metastable (+2/+1) lies 0.15 eV below the conduction-band bottom, the metastable (+3/+2) lies 0.13 eV below the conduction-band bottom, (+4/+3) lies 0.77 eV inside the conduction band and the uncounted state at a charge of +2 misses being stable by 0.65 eV.", "Each charge's spin was chosen at a k-point that splits degenerate levels, and in PBEsol unless another came close there, so a higher one may be the true one. Only its likeliest places were calculated, so a lower one may have been missed. At a charge of +4 and +5 it has pushed one Ti so far that it may have taken that atom's site, and left that atom as the interstitial. The two may then cost less apart. Only the nearest neighbours are listed, so longer bonds may be left out.", "This defect has no settled list of stable charges in HSE06 or DD-RSH-CAM, so the functionals aren't compared on those, or on whether it has donor or acceptor levels. The one level that can be compared is (+5/+4): HSE06 and DD-RSH-CAM put it 89% and 81% of the way up their gaps, and differ by 8% of the gap. Levels that aren't settled in r²SCAN, HSE06 or DD-RSH-CAM are left out of this comparison, and the functionals may differ more on those. These results aren't independent: each hybrid starts from r²SCAN's structures and spins and tries no other charge, and r²SCAN takes HSE06's band edges.", "The remaining notes are on the crystal's structure and ground state.", "The crystal lies 14 meV per atom above another structure of this formula, a measured one (COD 7206075) in space group I4_1/amd."]}, "run_times": {"this_property": ["Our DFT code, r²SCAN single point (6 atoms, 144 k-points): 5 s on 4 vCPUs (AMD EPYC).", "Our DFT code, HSE06 single point with band energies (6 atoms, 200 k-points, bands at 3 k-points): 17 s on 16 vCPUs (AMD EPYC).", "Our DFT code, r²SCAN single point with band energies (6 atoms, 490 k-points, bands at 4 k-points): 9 s on 4 vCPUs (Intel Xeon).", "Our DFT code, r²SCAN DFPT Γ-point phonons, permittivity and Born charges with their ground state (6 atoms, 216 k-points, further k-points of its own for the field's response): 23 s on 4 vCPUs (AMD EPYC).", "Our DFT code, r²SCAN DFPT Γ-point phonons with their ground state (6 atoms, 882 k-points): 14 s on 16 vCPUs (AMD EPYC).", "pydefect, finite-size charge corrections, 39 runs: 2 to 7 s each on 4 vCPUs, summing to 1.8 min.", "Its runs, timed or not, include those on the perfect crystal, and the semilocal search for the defect's structures."]}}